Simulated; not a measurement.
{"material": "amorphous SiO₂/largely crystalline HfO₂ with an oxide layer of 75% Nb and 25% Te", "family": "dipole layers between amorphous silica and largely crystalline hafnia", "design": {"dopant": "Te", "codopant": "Nb", "share": 75}, "added_cations_1e14_per_cm2": {"Nb": 5.44, "Te": 1.81}, "method": "Learned potentials made this structure. NEP89 quenched the two films, and PET-MAD relaxed them, and then, with every mass set to 25 u, melted the middle of the stack at 5000 K, held it at 3200 K for 4.5 ps, cooled it to 1400 K in 9 ps and then to 100 K, and relaxed it. r²SCAN at 500 eV (PAW, Γ point, dipole correction) then relaxed it for up to 12 steps, towards 0.12 eV/Å. Atoms tagged 0 stayed where the potentials put them, and those tagged 2 moved as one body. The undoped stacks' and crystalline oxides' values were calculated beforehand in the DFT code, with the same PAW files. A threshold shift is the vacuum step of a blank, which is the same stack with a layer of HfO₂, less this stack's.", "check_against_measurements": "This method missed its check: for six elements, differences between mean shifts were 0.32 V off, where 0.25 was allowed and predicting no change gives 0.44. That supports a large change's direction, and not its size. The other quantities are unchecked. No measured shift was compared for Nb. No measured shift was compared for Te.", "limits": "There is no silicon channel, gate metal or fixed charge, and the layer was put at the interface by hand. The potentials have no explicit long-range electrostatics. PET-MAD's energies favour large dipoles more than r²SCAN's do, so it probably exaggerates differences between layers. The slab's free faces can set its gap. The melt's height is fixed by an assumed volume for each oxide, which the added thickness mostly repeats.", "note": "This is one small glass. Its step scatters from glass to glass by 0.6 to 1.2 V, depending on the layer, so only the mean of many is a prediction. A state's shares are as the DFT code divides it among the atoms, and another division would give other shares.", "zero_of_the_shifts": "The blank only adds HfO₂ to HfO₂, which should shift nothing, yet its vacuum step lies 0.26 ± 0.05 V from that of the stack with no layer, for an unknown cause. So the zero of these shifts is unsure by about that much, and those from the blank were mostly more negative than the measured ones.", "threshold_shift_of_all_cells_V": {"mean": -0.487, "standard_error": 0.064, "cells": 126, "mean_from_the_stack_with_no_layer": -0.21}, "r2SCAN": {"vacuum_step_hafnia_less_silica_eV": -1.477, "slab_gap_eV": 3.085, "highest_filled_state_shares": {"O": 0.87, "Si": 0.01, "Hf": 0.01, "Nb": 0.01, "Te": 0.1}, "lowest_empty_state_shares": {"O": 0.32, "Si": 0.01, "Hf": 0.01, "Nb": 0.63, "Te": 0.02}, "threshold_shift_V": -0.082, "largest_force_left_eV_per_angstrom": 0.065, "dopants": {"Nb": {"effective_coordination_number": 4.71, "oxygen_bond_angstrom": 1.92, "share_of_its_oxygens_on_Si": 0.26, "share_of_its_oxygens_on_Hf": 0.39}, "Te": {"effective_coordination_number": 3.52, "oxygen_bond_angstrom": 1.936, "share_of_its_oxygens_on_Si": 0.57, "share_of_its_oxygens_on_Hf": 0.14}}, "Si_O_Si_bridges": 43, "oxygens_on_one_Si": 10, "O_O_bonds": 0}, "structure_from_the_learned_potentials": {"cell_angstrom": [10.5, 10.5, 30.0], "elements": "O O Si O O O O Si Si O O Si O O O Si O O Si Si Si O O Si O O O Si O O Si Si O O O O O Si Si O O O Si Si O O Si O O Si O O O O O O O O O Si O Si Si O O O O Si Si O O Si O Hf O Hf O Hf Hf O O Hf Hf O O O O Hf O O O O O O O Hf O Hf O Hf O Hf O O Hf O O Hf O O O Hf O Hf O O O O O Hf O O O Hf O O O O Hf Hf O Hf Hf Hf O O O Hf O O O O O Hf O O Nb O O O Nb O O Nb Nb O O O O Te O O O O Nb Nb O O Te O O", "tags": "011101000101001110010010000011001100010010101110111010100001101011110111112211121121222211222112111112122111222222221111121112121221121222211222111111111111111111111111111", "positions_angstrom": [[2.293, 9.936, 7.251], [7.927, 0.493, 9.918], [4.68, 7.388, 12.161], [3.0, 4.816, 11.056], [10.026, 10.475, 7.457], [7.901, 9.401, 12.439], [7.614, 9.796, 6.148], [3.198, 8.731, 6.657], [0.568, 2.601, 8.724], [4.197, 1.879, 12.596], [9.346, 1.275, 5.36], [4.014, 1.306, 11.096], [1.461, 1.271, 8.732], [9.196, 4.045, 5.491], [8.983, 4.515, 12.332], [6.34, 6.373, 9.903], [3.753, 6.321, 12.962], [6.15, 9.936, 8.303], [1.002, 10.329, 8.151], [7.492, 4.123, 11.854], [3.392, 6.002, 7.533], [3.493, 7.612, 7.81], [8.668, 6.942, 12.851], [0.441, 7.893, 5.857], [5.853, 1.203, 6.342], [0.282, 7.858, 7.498], [1.754, 5.787, 7.6], [6.083, 5.442, 6.799], [7.431, 7.48, 10.469], [5.34, 0.474, 10.677], [0.398, 6.431, 8.309], [9.341, 2.633, 6.28], [6.795, 4.97, 10.641], [3.703, 2.525, 10.072], [2.081, 8.043, 5.585], [0.166, 2.857, 7.182], [4.703, 9.292, 6.175], [3.049, 3.955, 9.706], [6.062, 10.117, 6.687], [10.09, 9.16, 5.276], [2.856, 3.901, 13.575], [6.029, 2.026, 8.802], [2.688, 5.178, 12.585], [9.2, 10.286, 6.051], [0.789, 9.414, 9.441], [1.491, 3.781, 9.29], [2.602, 9.421, 12.064], [9.614, 5.577, 7.713], [9.751, 0.928, 11.857], [3.634, 2.522, 13.959], [9.773, 2.432, 9.704], [6.267, 6.156, 8.242], [1.14, 5.721, 12.708], [4.55, 5.86, 6.332], [1.402, 9.772, 13.096], [10.116, 6.56, 5.345], [7.469, 5.895, 6.026], [5.995, 3.833, 6.803], [8.076, 2.392, 7.26], [6.375, 0.572, 9.455], [4.057, 8.862, 12.519], [9.087, 5.544, 6.136], [8.789, 1.62, 10.703], [3.85, 4.76, 8.503], [2.146, 8.118, 11.18], [2.682, 1.536, 14.821], [4.925, 6.912, 10.582], [0.724, 8.21, 10.466], [6.465, 2.39, 7.285], [7.659, 2.587, 11.355], [0.384, 6.739, 9.865], [7.565, 7.85, 12.085], [8.194, 2.269, 19.102], [8.208, 0.821, 20.611], [4.69, 0.542, 22.715], [8.182, 1.804, 24.294], [1.15, 9.827, 19.254], [1.221, 6.102, 20.516], [2.855, 3.367, 19.251], [6.428, 2.955, 24.723], [2.829, 2.961, 17.208], [6.491, 8.687, 19.507], [9.928, 4.39, 23.192], [8.14, 7.418, 18.998], [4.689, 5.792, 22.709], [9.935, 0.514, 24.668], [1.178, 0.548, 22.71], [4.684, 7.052, 24.291], [7.726, 2.578, 15.247], [6.164, 7.426, 12.791], [9.938, 8.205, 24.721], [8.185, 8.52, 22.908], [4.687, 8.519, 22.902], [6.463, 7.216, 20.953], [3.42, 7.484, 17.066], [4.683, 1.804, 24.294], [6.454, 1.904, 20.85], [4.637, 6.095, 20.614], [1.177, 4.639, 19.146], [6.501, 3.344, 19.32], [2.999, 9.924, 20.972], [1.18, 1.805, 24.293], [4.295, 5.03, 18.747], [1.179, 3.272, 22.901], [1.181, 7.055, 24.288], [1.181, 7.414, 18.778], [9.885, 4.676, 21.037], [9.974, 3.384, 19.391], [6.438, 0.514, 24.666], [4.682, 3.266, 22.899], [2.931, 5.762, 24.653], [9.935, 9.642, 23.194], [8.178, 5.798, 22.711], [2.93, 4.385, 23.189], [8.179, 3.271, 22.903], [1.173, 5.795, 22.708], [1.1, 2.081, 18.882], [6.464, 9.912, 21.096], [6.297, 4.653, 20.898], [9.892, 8.724, 19.277], [3.008, 4.699, 21.008], [2.932, 8.202, 24.719], [4.732, 2.405, 19.11], [4.682, 0.854, 20.577], [2.883, 1.95, 20.739], [6.433, 5.762, 24.667], [9.876, 9.919, 21.047], [6.432, 8.204, 24.724], [2.975, 8.814, 19.118], [6.438, 9.638, 23.197], [8.19, 0.547, 22.712], [1.177, 0.777, 20.606], [8.23, 6.153, 20.664], [6.431, 4.389, 23.194], [8.184, 4.849, 19.113], [9.93, 2.956, 24.721], [2.932, 0.513, 24.661], [8.184, 7.052, 24.295], [2.931, 2.954, 24.719], [4.975, 5.368, 15.592], [9.977, 1.947, 20.852], [1.184, 8.522, 22.897], [9.928, 5.764, 24.663], [2.935, 9.638, 23.194], [4.885, 7.45, 19.049], [4.938, 2.783, 14.9], [9.496, 2.947, 15.711], [9.53, 3.696, 17.339], [8.152, 9.939, 19.106], [10.319, 7.066, 14.834], [4.709, 6.26, 17.262], [6.596, 4.189, 17.287], [6.551, 4.238, 13.212], [7.967, 5.712, 17.285], [9.951, 5.716, 13.535], [0.134, 1.488, 16.025], [4.806, 9.94, 19.109], [10.06, 8.584, 11.51], [6.523, 6.96, 17.104], [0.637, 7.39, 16.628], [10.409, 4.149, 14.627], [2.812, 0.235, 11.133], [2.918, 7.272, 20.609], [9.802, 6.198, 17.271], [2.031, 1.419, 16.624], [6.321, 4.037, 15.092], [8.0, 5.255, 15.424], [9.988, 7.226, 20.737], [9.815, 9.836, 12.928], [10.1, 8.852, 17.15], [2.695, 10.428, 17.371]]}, "structure_after_r2SCAN": {"cell_angstrom": [10.5, 10.5, 30.0], "elements": "O O Si O O O O Si Si O O Si O O O Si O O Si Si Si O O Si O O O Si O O Si Si O O O O O Si Si O O O Si Si O O Si O O Si O O O O O O O O O Si O Si Si O O O O Si Si O O Si O Hf O Hf O Hf Hf O O Hf Hf O O O O Hf O O O O O O O Hf O Hf O Hf O Hf O O Hf O O Hf O O O Hf O Hf O O O O O Hf O O O Hf O O O O Hf Hf O Hf Hf Hf O O O Hf O O O O O Hf O O Nb O O O Nb O O Nb Nb O O O O Te O O O O Nb Nb O O Te O O", "tags": "011101000101001110010010000011001100010010101110111010100001101011110111112211121121222211222112111112122111222222221111121112121221121222211222111111111111111111111111111", "positions_angstrom": [[2.293, 9.936, 7.251], [7.942, 0.477, 9.91], [4.74, 7.444, 12.132], [3.096, 4.774, 11.055], [10.026, 10.475, 7.457], [7.996, 9.391, 12.423], [7.614, 9.796, 6.148], [3.198, 8.731, 6.657], [0.568, 2.601, 8.724], [4.396, 2.051, 12.461], [9.346, 1.275, 5.36], [4.064, 1.351, 11.049], [1.461, 1.271, 8.732], [9.196, 4.045, 5.491], [9.189, 4.587, 12.051], [6.391, 6.384, 9.883], [3.791, 6.403, 12.921], [6.15, 9.936, 8.303], [1.002, 10.329, 8.151], [7.673, 4.154, 11.71], [3.392, 6.002, 7.533], [3.493, 7.612, 7.81], [8.687, 6.904, 12.825], [0.441, 7.893, 5.857], [5.853, 1.203, 6.342], [0.282, 7.858, 7.498], [1.754, 5.787, 7.6], [6.083, 5.442, 6.799], [7.488, 7.484, 10.45], [5.344, 0.444, 10.646], [0.398, 6.431, 8.309], [9.341, 2.633, 6.28], [6.875, 4.958, 10.544], [3.71, 2.497, 9.968], [2.081, 8.043, 5.585], [0.166, 2.857, 7.182], [4.703, 9.292, 6.175], [3.056, 3.942, 9.691], [6.062, 10.117, 6.687], [10.09, 9.16, 5.276], [3.062, 4.001, 13.61], [6.029, 2.026, 8.802], [2.774, 5.208, 12.563], [9.2, 10.286, 6.051], [0.768, 9.421, 9.442], [1.488, 3.784, 9.302], [2.665, 9.465, 12.068], [9.614, 5.577, 7.713], [9.833, 0.872, 11.806], [3.875, 2.624, 13.863], [9.775, 2.422, 9.684], [6.267, 6.156, 8.242], [1.228, 5.714, 12.656], [4.55, 5.86, 6.332], [1.469, 9.731, 13.128], [10.116, 6.56, 5.345], [7.469, 5.895, 6.026], [5.995, 3.833, 6.803], [8.076, 2.392, 7.26], [6.393, 0.571, 9.444], [4.136, 8.926, 12.491], [9.087, 5.544, 6.136], [8.841, 1.576, 10.691], [3.85, 4.76, 8.503], [2.242, 8.195, 11.116], [2.959, 1.566, 14.666], [4.988, 6.932, 10.568], [0.787, 8.213, 10.463], [6.465, 2.39, 7.285], [7.756, 2.576, 11.364], [0.441, 6.743, 9.864], [7.622, 7.853, 12.065], [8.727, 2.41, 18.777], [8.756, 0.985, 20.28], [5.232, 0.759, 22.382], [8.724, 2.021, 23.961], [1.682, 9.954, 18.958], [1.767, 6.279, 20.163], [3.412, 3.545, 18.9], [6.97, 3.172, 24.39], [3.324, 3.056, 16.907], [7.042, 8.867, 19.185], [10.47, 4.607, 22.859], [8.664, 7.535, 18.622], [5.232, 6.009, 22.377], [10.477, 0.731, 24.335], [1.721, 0.765, 22.378], [5.226, 7.269, 23.958], [8.021, 2.561, 15.135], [6.214, 7.473, 12.775], [10.48, 8.422, 24.388], [8.728, 8.737, 22.575], [5.229, 8.736, 22.57], [7.024, 7.426, 20.644], [3.942, 7.722, 16.794], [5.225, 2.021, 23.961], [6.997, 2.093, 20.549], [5.172, 6.287, 20.29], [1.716, 4.769, 18.832], [7.05, 3.497, 19.044], [3.543, 10.131, 20.64], [1.722, 2.022, 23.96], [4.794, 5.215, 18.421], [1.721, 3.489, 22.568], [1.723, 7.272, 23.955], [1.696, 7.548, 18.423], [10.418, 4.871, 20.7], [10.506, 3.55, 19.072], [6.981, 0.731, 24.333], [5.224, 3.483, 22.566], [3.474, 5.979, 24.32], [10.477, 9.859, 22.862], [8.72, 6.015, 22.378], [3.473, 4.602, 22.856], [8.722, 3.488, 22.57], [1.716, 6.012, 22.375], [1.598, 2.182, 18.517], [7.007, 10.116, 20.762], [6.847, 4.857, 20.574], [10.446, 8.868, 18.935], [3.552, 4.899, 20.681], [3.474, 8.419, 24.386], [5.287, 2.572, 18.786], [5.213, 1.027, 20.244], [3.405, 2.141, 20.38], [6.975, 5.98, 24.334], [10.416, 10.105, 20.714], [6.974, 8.421, 24.392], [3.51, 8.979, 18.719], [6.98, 9.855, 22.864], [8.732, 0.764, 22.38], [1.717, 0.934, 20.281], [8.765, 6.33, 20.331], [6.973, 4.606, 22.861], [8.719, 4.986, 18.798], [10.472, 3.173, 24.388], [3.474, 0.73, 24.328], [8.726, 7.269, 23.962], [3.473, 3.171, 24.386], [5.376, 5.439, 15.388], [10.524, 2.134, 20.531], [1.726, 8.739, 22.564], [10.471, 5.981, 24.33], [3.477, 9.855, 22.861], [5.487, 7.598, 18.715], [5.226, 2.837, 14.771], [9.848, 2.882, 15.505], [10.051, 3.82, 17.03], [8.706, 10.081, 18.788], [10.541, 7.204, 14.584], [5.22, 6.468, 16.954], [7.113, 4.342, 17.012], [6.827, 4.313, 13.114], [8.506, 5.848, 16.981], [9.995, 5.685, 13.45], [0.498, 1.461, 15.903], [5.359, 10.095, 18.787], [10.164, 8.535, 11.563], [7.07, 7.069, 16.705], [1.073, 7.525, 16.202], [10.647, 3.95, 14.257], [2.827, 0.338, 11.224], [3.464, 7.458, 20.248], [10.35, 6.282, 16.957], [2.403, 1.508, 16.5], [6.657, 4.002, 14.954], [8.54, 5.267, 15.109], [10.522, 7.408, 20.403], [9.889, 9.816, 12.93], [10.592, 8.979, 16.81], [3.226, 10.534, 17.136]]}, "run_times": ["melt and quench of 2 cells with the learned potential PET-MAD, 64 runs (171 atoms): 3,088 to 7,959 s each on 4 vCPUs (AMD EPYC, Intel Xeon).", "r²SCAN relaxation, 128 runs (171 atoms): 127 to 1,144 s each on 16 vCPUs (AMD EPYC, Intel Xeon).", "HSE06 single point, 4 runs (171 atoms): 452 to 833 s each on 16 vCPUs (AMD EPYC, Intel Xeon)."]}